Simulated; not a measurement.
{"formula": "C8H7O2RbTe", "space_group": "P2_1/c", "property": "spin–orbit splittings at the band edges", "method": {"name": "r²SCAN with spin–orbit coupling", "program": "dft", "known_error": "In our tests on 11 semiconductors with no atom heavier than tellurium, r²SCAN's split-off energies were typically 5% under the measured ones (in Carrier and Wei, arXiv:cond-mat/0403409), while its gaps are usually too narrow, and its spin splittings have had only one test against measurement (Sakano et al., arXiv:1205.3005)."}, "notes": ["The bands, and so the gap, were made self-consistent with spin–orbit coupling, with no atom moved.", "The crystal has an inversion, which with time reversal keeps every level twofold, so no band's spins are split.", "Coordinates of k are in the reciprocal axes of the conventional cell.", "The remaining notes are on the crystal's structure and ground state.", "The gap in r²SCAN+rVV10 is typically 20 to 30% too narrow, by our tests."], "values": {"r²SCAN_gap_without_the_coupling_eV": 1.94, "r²SCAN_gap_with_the_coupling_eV": 1.89, "valence_top_at": "Γ", "conduction_bottom_at": "near k = (0.5, 0.42, 0)", "valence_spin_splitting_meV": 0, "valence_spin_splitting_coefficient_α_eV_Å": 0, "conduction_spin_splitting_meV": 0, "conduction_spin_splitting_coefficient_α_eV_Å": 0}, "structure": {"cell": {"a": 5.312, "b": 7.883, "c": 22.956, "beta": 95.85}, "sites": [["Rb", "4e", 0.2026, 0.2293, 0.0096], ["H", "4e", 0.1327, 0.712, 0.197], ["H", "4e", 0.1303, 0.251, 0.7232], ["H", "4e", 0.196, 0.6471, 0.105], ["H", "4e", 0.371, 0.721, 0.5606], ["H", "4e", 0.4324, 0.7131, 0.6387], ["H", "4e", 0.4592, 0.4768, 0.2274], ["H", "4e", 0.499, 0.6738, 0.3126], ["C", "4e", 0.0074, 0.1882, 0.806], ["C", "4e", 0.0382, 0.0821, 0.8547], ["C", "4e", 0.1589, 0.1669, 0.7606], ["C", "4e", 0.218, 0.5499, 0.3571], ["C", "4e", 0.2588, 0.6604, 0.4095], ["C", "4e", 0.2876, 0.7294, 0.6018], ["C", "4e", 0.3394, 0.0386, 0.7626], ["C", "4e", 0.3633, 0.5707, 0.3103], ["O", "4e", 0.1052, 0.5949, 0.5994], ["O", "4e", 0.2798, 0.597, 0.4592], ["Te", "4e", 0.2647, 0.5752, 0.8942]], "relaxed_in": "r²SCAN+rVV10", "starting_structure": "a measured one from the Crystallography Open Database"}, "ground_state": {"method": "r²SCAN+rVV10", "program": "dft", "energy_above_hull_meV_per_atom": 238, "magnetic_order": "none"}, "notes_on_the_results": {"notes": ["Without the coupling, neither edge is a threefold level that lies clear of the other bands, so no split-off energy is given.", "The remaining notes are on the crystal's structure and ground state.", "Its volume ends 6% smaller than in the measured structure from which it began. The calculation leaves out thermal and zero-point expansion."]}, "run_times": {"this_property": ["r²SCAN single point, 2 runs (76 atoms): 11 s (15 k-points) and 22 s (48 k-points) on 16 vCPUs (AMD EPYC).", "r²SCAN single point with band energies, 3 runs (76 atoms, 15 k-points): from 13 s (bands at 8 k-points) to 26 s (bands at 44 k-points) on 16 vCPUs (AMD EPYC), summing to 63 s.", "r²SCAN+SOC single point with band energies (76 atoms, 15 k-points, with a search for the band edges over many further k-points): 39 s on 16 vCPUs (Intel Xeon).", "Together these used 36 vCPU-minutes."]}}